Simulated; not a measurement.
{"formula": "Mg2GeS4", "space_group": "Pnma", "property": "lattice thermal conductivity", "of": {"temperature_K": 300}, "method": {"name": "the phonons' Boltzmann equation with three-phonon, four-phonon and isotope scattering, and wave-like tunnelling between branches, on forces from r²SCAN", "program": "The DFT code, phono3py 4.13 and FourPhonon 1.3, with our own scripts for the force constants", "known_error": "In our test of r²SCAN near 300 K on 44 crystals that are bonded in three dimensions, it lay typically 13% above single crystals' measured values and 50% above polycrystals', and one in ten was off by a factor of 2."}, "notes": ["The crystal is taken as perfectly ordered, and any mixing of its elements on one kind of site, as in a solid solution, would usually lower the conductivity, and greatly if their masses differ widely.", "The conductivity is a mean over directions, for the perfect lattice as it is at 0 K, whether or not that survives to this temperature.", "The force constants were fitted to the forces in 50 randomly displaced supercells, with Born charges found by perturbation theory with r²SCAN.", "The strongest bonds set the cubic forces' share, which says little of a loosely held atom.", "The carriers' medians are weighted by the heat that each mode carries, and that of the free path needn't be the product of the other two. These medians follow whichever modes still carry the heat, so more scattering can raise them.", "Branches are counted from the lowest at each wavevector.", "The phonons' mesh has 189 wavevectors, and a listed mode's share of the heat is that of all its equivalent wavevectors together. The modes nearest Γ also stand for the longer waves that the mesh misses, so their shares, and those of the lowest frequencies, depend on the mesh.", "Tunnelling between branches is in the conductivity, and is left out of the shares of the heat and of the medians.", "The grains' walls are taken to scatter every phonon. The values by axis within one grain have the bulk crystal's tunnelling.", "An element's sites are numbered in the order in which the structure lists them.", "Wavevectors q are in the reciprocal axes of the conventional cell.", "The remaining notes are on the crystal's structure and ground state.", "The gap in r²SCAN is typically 20 to 30% too narrow, by our tests."], "structure": {"cell": {"a": 12.83, "b": 7.463, "c": 6.024}, "sites": [["Mg", "4a", 0, 0, 0], ["Mg", "4c", 0.2307, 0.25, 0.4957], ["Ge", "4c", 0.4107, 0.25, 0.913], ["S", "4c", 0.0685, 0.25, 0.744], ["S", "4c", 0.4075, 0.25, 0.2763], ["S", "8d", 0.167, 0.5179, 0.2492]], "relaxed_in": "r²SCAN", "starting_structure": "a calculated one from the Materials Project"}, "values": {"conductivity_W_per_m_K": 4.2, "conductivity_by_axis_W_per_m_K": {"a": 2.9, "b": 4.1, "c": 5.5}, "isotopically_pure_conductivity_W_per_m_K": 4.2, "conductivity_in_100_nm_grains_W_per_m_K": 2.8, "conductivity_by_axis_within_one_100_nm_grain_W_per_m_K": {"a": 2.0, "b": 2.9, "c": 3.6}, "frequency_below_which_heat_is_carried_in_100_nm_grains_cm-1": {"50%": 68, "90%": 170}, "percent_of_heat_by_the_lowest_three_branches_in_100_nm_grains": 53, "lattice_thermal_diffusivity_mm2_per_s": 2.3, "isochoric_heat_capacity_MJ_per_m3_K": 1.78, "heat_carriers": {"median_free_path_nm": 39, "median_speed_km_per_s": 3.1, "median_lifetime_ps": 11, "percent_of_heat_capacity_that_carries_half_the_heat": 0.82}, "frequency_below_which_heat_is_carried_cm-1": {"50%": 58, "90%": 131}, "percent_of_heat_by_frequency_cm-1": {"0 to 40": 25, "40 to 60": 28, "60 to 80": 19, "80 to 100": 11, "100 to 120": 4, "120 to 140": 3, "140 to 160": 2, "160 to 180": 2, "180 to 200": 1, "over 200": 5}, "percent_of_heat_by_branch": {"1": 18, "2": 27, "3": 19, "4": 5, "5": 8, "6": 2, "7 to 84": 20}, "modes_that_carry_the_most_heat": [{"branch": 3, "at": "q = (0, 0, 1/9)", "equivalent_wavevectors": 2, "frequency_cm-1": 43, "speed_km_per_s": 6.9, "lifetime_ps": 48, "percent_of_heat": 6.8}, {"branch": 2, "at": "q = (1/3, 0, 1/9)", "equivalent_wavevectors": 4, "frequency_cm-1": 39, "speed_km_per_s": 3.5, "lifetime_ps": 50, "percent_of_heat": 4.3}, {"branch": 2, "at": "q = (0, 1/7, 1/9)", "equivalent_wavevectors": 4, "frequency_cm-1": 33, "speed_km_per_s": 3.6, "lifetime_ps": 56, "percent_of_heat": 4.1}, {"branch": 3, "at": "q = (0, 1/7, 0)", "equivalent_wavevectors": 2, "frequency_cm-1": 36, "speed_km_per_s": 5.4, "lifetime_ps": 35, "percent_of_heat": 3.2}, {"branch": 2, "at": "q = (1/3, 1/7, 1/9)", "equivalent_wavevectors": 8, "frequency_cm-1": 44, "speed_km_per_s": 3.4, "lifetime_ps": 23, "percent_of_heat": 3.1}, {"branch": 3, "at": "q = (1/3, 0, 0)", "equivalent_wavevectors": 2, "frequency_cm-1": 48, "speed_km_per_s": 5.0, "lifetime_ps": 21, "percent_of_heat": 2.6}, {"branch": 3, "at": "q = (0, 1/7, 1/9)", "equivalent_wavevectors": 4, "frequency_cm-1": 53, "speed_km_per_s": 5.9, "lifetime_ps": 12, "percent_of_heat": 2.3}, {"branch": 5, "at": "q = (1/3, 1/7, 1/9)", "equivalent_wavevectors": 8, "frequency_cm-1": 68, "speed_km_per_s": 5.0, "lifetime_ps": 7.3, "percent_of_heat": 2.2}], "heat_capacity_weighted_anharmonic_linewidth_percent_of_frequency": 1.7, "cubic_forces_at_classical_thermal_displacements_percent_of_harmonic": 17, "four_phonon_percent_of_heat_carrying_phonons_scattering": 5, "tunnelling_percent_of_conductivity": 9}, "ground_state": {"method": "r²SCAN", "program": "dft", "energy_above_hull_meV_per_atom": 0, "magnetic_order": "none"}, "notes_on_the_results": {"notes": ["The conductivity would be 5% higher without four-phonon scattering, and unchanged in the relaxation-time approximation.", "Our own correction for the longest sound waves, which phono3py's mesh samples poorly, gives 14% of the conductivity.", "Tunnelling isn't calculated again for the mean values without four-phonon scattering, with one isotope of each element and in grains, but is held at 0.36 W/(m K).", "By the fitted force constants, the lowest optical mode at Γ is 62 cm⁻¹, moving the atoms mostly along b, with 51% of its kinetic energy on S (20% on S1 and 17% on S3), 33% on Ge and 15% on Mg (15% on Mg1); and the lowest mode of the waves that double the cell, at q = (1/2, 0, 0), is 39 cm⁻¹, moving the atoms mostly along b, with 51% of its kinetic energy on S (24% on S3 and 14% on S1), 31% on Ge and 19% on Mg (10% on Mg1). Under 40 cm⁻¹ the fit can be off by tens of cm⁻¹, and can hide a weak instability.", "A separate calculation of its harmonic spectrum, by frozen waves, found no imaginary mode at its own wavevectors."]}, "run_times": {"this_property": ["Drawing of randomly displaced supercells: 2 s on 4 vCPUs (AMD EPYC).", "r²SCAN single point, 54 runs: from 17 s (112 atoms, 3 k-points) to 50 s (140 atoms, 6 k-points) on 16 vCPUs (AMD EPYC), summing to 25 min.", "r²SCAN DFPT permittivity and Born charges with their ground state (28 atoms, 36 k-points, further k-points of its own for the field's response): 74 s on 16 vCPUs (AMD EPYC).", "phono3py and FourPhonon, phonon Boltzmann transport with three-phonon scattering and randomly sampled four-phonon processes, after a fit of force constants to given forces (28 atoms, 189 three-phonon q-points): 8.3 min on 16 vCPUs (AMD EPYC).", "Together these used 9.2 vCPU-hours."]}}